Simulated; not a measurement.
{"formula": "ScZrGaAl", "space_group": "P2/m", "property": "Bader charges", "method": {"name": "r²SCAN, with Bader's analysis of the density", "program": "our DFT code", "known_error": "In our tests on over 100 crystals, our DFT code's and VASP's mean charges of an element differed by 0.01 e in the median, and by about 0.3 e at most, in perchlorates, where our DFT code's match a calculation with all the electrons."}, "notes": ["A Bader charge is not an oxidation state: in a salt it's usually smaller, and in an alloy it also counts how the atoms share the space.", "Our own script averages the atoms' charges, and gives any maximum of the density on a bond between two like atoms of a non-metal or metalloid to those atoms.", "Electrons between the atoms, as in an electride, count as an atom's unless the density has a maximum there."], "caution": "The crystal's structure or ground state is in some doubt; see the notes after the results.", "values": {"mean_charges_e": {"Sc": 1.27, "Zr": 0.86, "Ga": -1.23, "Al": -0.89}, "mean_basin_volumes_Å3": {"Sc": 12.4, "Zr": 17.5, "Ga": 23.5, "Al": 22.3}}, "structure": {"cell": {"a": 5.102, "b": 3.026, "c": 5.116, "beta": 106.68}, "sites": [["Sc", "1a", 0, 0, 0], ["Zr", "1g", 0.5, 0, 0.5], ["Ga", "1e", 0.5, 0.5, 0], ["Al", "1f", 0, 0.5, 0.5]], "relaxed_in": "r²SCAN", "starting_structure": "a calculated one from the Alexandria database"}, "ground_state": {"method": "r²SCAN", "program": "our DFT code", "energy_above_hull_meV_per_atom": 108, "magnetic_order": "antiferromagnetic"}, "notes_on_the_results": {"notes": ["The remaining notes are on the crystal's structure and ground state.", "DFT often gives a metal weak moments that the real one lacks, so this one's may not be real."]}, "run_times": {"this_property": ["Our DFT code, r²SCAN single point with Bader charges (8 atoms, 1,344 k-points, spin-polarised): 91 s on 16 vCPUs (AMD EPYC)."]}}